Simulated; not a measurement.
{"property": "core-level binding energies and their shifts (XPS)", "surface": "bare AlN(10-10)", "species": "HF (hydrogen fluoride), after a reaction on the surface. It is split into F (bonded to the surface's Al) and H (bonded to the surface's N). Within the adsorbate 1 F–H bond opened.", "structure_from": "r²SCAN+rVV10 in our DFT code relaxed it, after a search with a learned potential. That search was for the whole adsorbate and met this product on the way, so other products may lie lower, and the barrier to it wasn't calculated. In that functional it lies at -3.68 eV from the clean slab and the free adsorbate.", "series": ["Core levels of the products of the adsorption of the hydrides of C, N, O and F on bare AlN(10-10), changing the element", "Core levels of the products of the adsorption of the hydrogen halides on bare AlN(10-10), changing the halogen", "Core levels of the products of the adsorption of fluorinating gases on bare AlN(10-10), changing the gas", "Core levels of the products of the adsorption of HF on the bare nonpolar faces of hexagonal semiconductors, changing the compound", "Core levels of the products of the adsorption of HF on AlN(10-10), changing how the surface is ended"], "slab": "The slab was cut from the bulk crystal, with 4 bilayers and a bare, relaxed back. The lowest 2 are held. Here its cell has 48 Al, 48 N, F and H in all, on 0.93 nm², which makes 1.08 of the added species per nm².", "definition": "A binding energy is the energy that takes one electron out of that atom's core shell, with the other electrons relaxed and the nuclei held, as in the main line of an X-ray photoelectron spectrum (XPS). It counts from the clean face's vacuum level, with the substrate's own lines held where they are on the clean face, as spectra are aligned in practice. A measured spectrum counts from the sample's Fermi level, and so lies several eV lower, so it's the distances between the lines here, the substrate's included, that compare with one. A shift is this line less the other, so that a positive one is a higher binding energy. Its initial-state part is the change in the depth of the shell's Kohn–Sham level without a hole, and its final-state part is the rest, which is negative where the hole is better screened. Satellites, multiplets and vibrations are left out.", "method": "Plane-wave PAW DFT in VASP 6.6.1, in r²SCAN, HSE06 and PBEsol, all on that one structure, with a cutoff of 450 eV, real-space projectors, Gaussian smearing of 0.05 eV, the Γ point, and the Coulomb kernel cut off across the vacuum. The PAW files are Al_GW, N_GW, F and H. Each energy is the difference of two self-consistent total energies, with and without the hole (ΔSCF). The hole is spherical and has no spin, and the rest of the core is frozen. The runs have no spin. The electron leaves the slab. Our own classical correction turns the thin slab, with a hole in every cell, into a thick solid with one hole. It treats the hole as a charge in a layered dielectric (after Komsa and Pasquarello, Phys. Rev. Lett. 110, 095505, 2013), whose permittivity is the slab's own answer to a field in r²SCAN. With a hole the bands' fillings are held, with few or no empty bands, so VASP's warnings of too few bands and of their order are expected. The energy is minimised until a step gains under 3 meV, or for at most 16 steps (twice, if those still gain over 30), in PBEsol from the ground state's orbitals, and then in each other functional from the last one's. That aims at the state which grows out of the ground state, though where the hole pulls an empty level down, electrons can drift into it. Charges are Bader's, from critic2, and count the hole's own. They're only a rough guide to a shift, since a hole makes its atom's basin swell, and the border between two atoms of one element moves easily. So a species' gain of Bader electrons overstates what the hole draws from the slab, most of all where its atom is bonded to the surface. A bond here is a distance within about 0.4 Å of the sum of two covalent radii.", "scale": "The calculation gives only differences, so each functional is made to match one measured line of each element, which no shift depends on: F 1s at 694.31 eV in HF gas (as given by Beach, 1985); Al 2p3/2 at 72.7 eV from the Fermi level in aluminium (as given by Preobrajenski et al., 2021), with HSE06 made to match r²SCAN on AlCl3 gas instead; N 1s at 405.52 eV in NH3 gas (as given by Jana and Herbert, 2023). ", "known_errors": "Our lab check was on OH, water and small molecules on oxides, half of them on TiO₂. r²SCAN missed 14 measured shifts between two lines of one element in one sample by 0.30 eV on average, or 11% of their mean size (HSE06 by 0.31 eV and PBEsol by 0.29 eV), and by 1.1 at most, and had the right sign in 14 of the 14 of 0.2 eV or more. It missed 4 distances between lines of unlike elements by 0.34 eV on average, or 0.16% (HSE06 by 0.26 eV and PBEsol by 0.53 eV), and by 0.5 at most. That met our own marks. It had no case like this one, with such a species on this sort of substrate, so these values' errors may be larger. The scale of Al is set in a metallic crystal, and carries over to other materials less well. On such scales r²SCAN's binding energies of gases were off from measurements by -0.1 to +0.1 eV for Sn, -1.2 to -0.3 eV for Ti, -1.1 to -0.3 eV for Cr, +0.3 to +0.4 eV for Fe and +0.2 to +0.9 eV for Co (at most 0.3%), and no other element was tested. A distance between such a line and another element's has that error too, and shifts between like compounds should be surer. On the molecules by which we chose the PAW files, r²SCAN's shifts differed on average from those of all-electron PySCF, whose whole core relaxes, by 0.03 eV for F (3%; 8 molecules; 0.01 eV in the final-state part alone), 0.15 eV for Al (6%; 6 molecules; 0.09 eV in the final-state part alone) and 0.04 eV for N (1%; 8 molecules; 0.02 eV in the final-state part alone). In tests on a few insulators and semiconductors, a line moved by 0.03 eV on average and 0.16 at most with the holes twice as far apart, at the same coverage (21 holes, in PBEsol); by 0.03 eV on average and 0.10 at most with a thicker slab (9 holes, in PBEsol); by 0.01 eV on average and 0.08 at most with a finer k-mesh (15 holes, in PBEsol); by 0.03 eV on average and 0.13 at most with a cutoff of 600 eV and exact projectors (9 holes, in r²SCAN). Between our thin slabs of one compound, the distance of the substrate's own lines from each other varies by up to about 0.4 eV (0.7 in SrTiO₃). No shift of a surface species from a free molecule was checked against measurements, and such a one also has the error of the face's vacuum level. The lines are for this coverage, and include the field of the species in the other cells. In three PBEsol tests outside metals, a quarter of the coverage moved a line by 0.14 to 0.37 eV, or 14 to 27% of the species' change to the vacuum level. A line also depends on its structure: bonds 0.02 Å shorter moved one molecule's Hf 4f by 0.22 eV.", "substrate": {"about": "Its own lines are of a hole on one atom near the clean slab's middle, which is only 4 Å under its outermost atoms, moved by their initial-state shifts to the mean of that element's atoms there.", "binding_energy_eV": {"Al 2p3/2": {"r²SCAN": 77.53, "HSE06": 77.4, "PBEsol": 77.48}, "N 1s": {"r²SCAN": 401.11, "HSE06": 401.12, "PBEsol": 401.35}}, "electronic_permittivity_in_the_slab's_middle_in_r²SCAN": 4.4, "change_of_the_vacuum_level_from_the_clean_face's_in_r²SCAN_eV": 0.47}, "lines": [{"line": "F 1s", "atom": "F1", "which_is": "F, bonded to Al of the surface", "atoms_like_it_with_itself": 1, "bond_lengths_ang": {"surface Al": [1.67]}, "height_over_the_clean_face's_outermost_heavy_atom_ang": 1.7, "binding_energy_eV": {"r²SCAN": 689.25, "HSE06": 689.13, "PBEsol": 689.29}, "shifts": [{"from": "free HF's F bonded to H", "eV": {"r²SCAN": -5.06, "HSE06": -5.18, "PBEsol": -5.02}, "initial-state_part_in_r²SCAN_eV": -2.15, "final-state_part_in_r²SCAN_eV": -2.91}], "in_r²SCAN": {"bader_charge_without_and_with_the_hole_e": [-0.87, -0.01], "species'_gain_of_bader_electrons_with_the_hole": 0.14, "correction_for_the_hole's_images_already_included_eV": 3.55}}, {"line": "Al 2p3/2", "atom": "Al2", "which_is": "surface Al bonded to 3 N, and to F of the species", "atoms_like_it_with_itself": 1, "bond_lengths_ang": {"N": [1.88, 1.88, 1.91], "species F": [1.67]}, "height_over_the_clean_face's_outermost_heavy_atom_ang": 0.1, "binding_energy_eV": {"r²SCAN": 78.19, "HSE06": 78.09, "PBEsol": 78.09}, "shifts": [{"from": "the substrate's own line", "eV": {"r²SCAN": 0.66, "HSE06": 0.69, "PBEsol": 0.61}, "initial-state_part_in_r²SCAN_eV": 0.12, "final-state_part_in_r²SCAN_eV": 0.54}], "in_r²SCAN": {"bader_charge_without_and_with_the_hole_e": [2.44, 2.81], "correction_for_the_hole's_images_already_included_eV": 3.26}}, {"line": "N 1s", "atom": "N3", "which_is": "surface N bonded to H and 3 Al", "atoms_like_it_with_itself": 1, "bond_lengths_ang": {"H": [1.02], "Al": [1.88, 1.88, 1.91]}, "height_over_the_clean_face's_outermost_heavy_atom_ang": 0.0, "binding_energy_eV": {"r²SCAN": 402.3, "HSE06": 402.31, "PBEsol": 402.45}, "shifts": [{"from": "the substrate's own line", "eV": {"r²SCAN": 1.19, "HSE06": 1.19, "PBEsol": 1.1}, "initial-state_part_in_r²SCAN_eV": 0.36, "final-state_part_in_r²SCAN_eV": 0.83}], "in_r²SCAN": {"bader_charge_without_and_with_the_hole_e": [-2.03, -1.59], "correction_for_the_hole's_images_already_included_eV": 3.24}}], "agreement_of_the_functionals": {"shifts_whose_sign_they_agree_on": 3, "shifts_whose_sign_they_disagree_on": 0, "their_mean_span": "0.11 eV, or 5% of the shifts' mean size"}, "clean_face's_top_atoms'_binding_energies_in_r²SCAN_eV": ["N bonded to 3 Al, 0.0 Å deep: 400.17", "Al bonded to 3 N, 0.2 Å deep: 78.31", "Al bonded to 4 N, 0.8 Å deep: 77.14", "N bonded to 4 Al, 0.8 Å deep: 401.69"], "structure": {"about": "In Å, with z along the outward normal. The atoms with lines are numbered, and the rest of the species and the slab's nearest atoms follow.", "cell_ang": [[10.556, 0.0, 0.0], [-4.685, 8.773, 0.0], [0.0, 0.0, 21.0]], "atoms": ["F1 0.00 0.00 0.00", "Al2 -0.14 0.27 -1.64", "N3 -1.04 1.96 -1.72", "H -1.16 2.17 -0.73", "Al -2.73 1.73 -2.53", "Al 0.08 3.23 -2.53", "N -1.24 -0.94 -2.56", "N 1.47 0.51 -2.56", "Al -5.05 6.16 -2.49", "Al -2.30 7.62 -2.49", "N -0.85 4.88 -2.56", "N -3.40 6.37 -1.76", "N -2.41 1.26 -4.36", "N 0.30 2.71 -4.36", "N -3.58 3.42 -2.56", "N 1.69 3.42 -1.71", "N -3.78 0.50 -1.71", "Al 2.51 1.87 -1.91", "Al -2.94 -1.04 -1.91", "Al -1.52 -0.41 -4.37", "Al 1.19 1.03 -4.37", "Al -2.58 4.84 -1.96", "Al -1.34 2.50 -5.24"]}, "run_times": ["the ground state of a slab in VASP, in PBEsol and then r²SCAN and then HSE06, with its answer to a field (98 atoms): 527 s on 16 vCPUs (AMD EPYC).", "a core hole of a slab in VASP, in PBEsol and then r²SCAN and then HSE06, 3 runs (98 atoms): 232 to 368 s each on 16 vCPUs (AMD EPYC)."]}